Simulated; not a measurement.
{"formula": "Sr4YIn5", "space_group": "P4/mmm", "property": "surface energy and work function", "of": {"face": "(1 0 0)", "terminations": ["In (out of 5 In), with Sr4Y at 1.99 Å beneath it as cut", "4 In (out of 5 In), with Sr4Y at 1.99 Å beneath it as cut"]}, "method": {"name": "r²SCAN on a slab", "program": "dft", "known_error": "In our r²SCAN tests, work functions were 0.2 eV too low on average and up to 0.7 (37 faces of 16 crystals), and five elements' mean surface energies within 21% of measurement; compounds' are untested."}, "notes": ["The surface stress is rough: in our test on one face of a metal, it went from 0.8 to 1.9 N/m with the mesh and the thickness.", "The cut shares one plane's atoms unevenly between the two sides, and a face that ends in a whole plane can have very different values.", "The cut breaks 20.0 Sr–In (3.49 to 3.55 Å), 5.0 Sr–Sr (3.97 Å) and 5.0 Y–In (3.27 Å) bonds per nm², for the two new faces together.", "The slab's two sides differ, so its energy and stress are their means, and any pair of numbers is in the order of the terminations.", "The slab is bare and stoichiometric. A learned potential (PET-OMat) chose its cut and starting positions, from which r²SCAN relaxed it, with its middle held. A reconstruction may have been missed, and no other thickness was tried."], "structure": {"cell": {"a": 3.973, "c": 20.177}, "sites": [["Sr", "2g", 0, 0, 0.1907], ["Sr", "2g", 0, 0, 0.397], ["Y", "1a", 0, 0, 0], ["In", "1d", 0.5, 0.5, 0.5], ["In", "2h", 0.5, 0.5, 0.0833], ["In", "2h", 0.5, 0.5, 0.2946]], "relaxed_in": "r²SCAN", "starting_structure": "a calculated one from the Alexandria database", "slab": {"atoms": 30, "thickness_A": 11.9, "surface_cell": {"a": 3.97, "b": 20.18, "gamma": 90.0}}}, "values": {"mean_surface_energy_J_per_m2": 0.9, "work_function_eV": [3.31, 3.88], "mean_tensile_surface_stress_averaged_over_directions_N_per_m": 0.2, "outer_atoms_move_out_from_slab_middle_A": [{"In": -0.2}, {"In": {"least": -0.28, "greatest": -0.06}}]}, "ground_state": {"method": "r²SCAN", "program": "dft", "energy_above_hull_meV_per_atom": 24, "magnetic_order": "none"}, "notes_on_the_results": {"notes": ["Another cut of this face gives 0.88 J/m², as the mean of its two sides."]}, "run_times": {"this_property": ["The learned potential PET-OMat, first guess at the structure, which DFT may not use (10 atoms): 7 s on 4 vCPUs (Intel Xeon).", "The learned potential PET-OMat, screening and relaxations of candidate slabs, 3 runs (at most 112 atoms): from 33 s (1 face) to 5.2 min (15 faces) on 16 vCPUs (AMD EPYC), summing to 6.5 min.", "r²SCAN relaxation in a fixed cell, 5 runs (cell with vacuum): from 18 s (10 atoms, 100 k-points, 4 steps) to 94 s (30 atoms, 20 k-points, 8 steps) on 16 vCPUs, summing to 3.5 min.", "r²SCAN single point, 8 runs: from 7 s (10 atoms, 784 k-points) to 87 s (30 atoms, 42 k-points, cell with vacuum) on 16 vCPUs, summing to 6.4 min.", "r²SCAN single point (10 atoms, 196 k-points, cell with vacuum): 64 s on 4 vCPUs (Intel Xeon).", "Together these used 4.5 vCPU-hours.", "These runs were for 5 cuts of its faces together."]}}